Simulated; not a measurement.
{"formula": "PbZrO3", "space_group": "Pm-3m", "property": "pair of antisites", "of": {"defect": "Pb and Zr on each other's sites", "charge": 0}, "method": {"name": "r²SCAN supercell, relaxed in a fixed cell", "program": "dft", "known_error": "It wasn't checked against measurement; in seven tests a larger cell changed it by up to 0.34 eV, and may change it by more where the two atoms aren't neighbours or leave their sites."}, "notes": ["Only the neutral defect was calculated, though in a crystal with a gap a charged one may cost less.", "The values leave out spin–orbit coupling.", "The remaining notes are on the crystal's structure and ground state.", "The gap in r²SCAN is typically 20 to 30% too narrow, by our tests.", "With spin–orbit coupling a gap in r²SCAN is usually too narrow, so it needn't be nearer the real one than the gap without."], "caution": "The crystal's structure or ground state is in some doubt; see the notes after the results.", "values": {"energy_to_exchange_two_nearby_atoms_eV": null}, "structure": {"cell": {"a": 4.16}, "sites": [["Pb", "1a", 0, 0, 0], ["Zr", "1b", 0.5, 0.5, 0.5], ["O", "3c", 0, 0.5, 0.5]], "relaxed_in": "r²SCAN", "starting_structure": "a calculated one from the Materials Project"}, "ground_state": {"method": "r²SCAN", "program": "dft", "energy_above_hull_meV_per_atom": 92, "magnetic_order": "none"}, "notes_on_the_results": {"notes": ["Its energy isn't settled. Of the 9 atoms over 5.1 Å away, it moves 2 by more than the 0.5 Å that is allowed. The largest such move is O's 0.56 Å, so the supercell may be too small for it, or the crystal unstable. The crystal itself has a lower form, into which the defect lets it relax. With both atoms back on their own sites, the supercell of 60 atoms relaxes to 45 meV per atom under the crystal, or 2.72 eV in all. There O has moved furthest, by 0.49 Å, and to within 0.1 Å the space group is Imm2. In a supercell of 60 atoms that repeats every 10.2 Å, the calculation gave 2.99 eV for the exchange of Pb–Zr (3.60 Å). The swap is set against the supercell relaxed without it, which lies 2.72 eV under the undistorted crystal. A lone swap's energy in this crystal may be very different, so nothing here counts as a value. A learned potential (PET-OMat) finds the crystal itself ready to distort, as DFT does, so DFT started from the undistorted crystal. Other minima weren't looked for, and one may be lower.", "The remaining notes are on the crystal's structure and ground state.", "Another structure of this formula, a measured one (COD 2003071) in space group Pbam, lies 58 meV per atom below the crystal."]}, "run_times": {"this_property": ["The learned potential PET-OMat, relaxations of a supercell with an antisite pair (60 atoms, 1 defect position): 38 s on 16 vCPUs (AMD EPYC).", "r²SCAN relaxation in a fixed cell, 2 runs (60 atoms, 8 k-points): 29 s (8 steps) and 74 s (15 steps) on 16 vCPUs (AMD EPYC).", "r²SCAN single point, 4 runs (60 atoms): from 24 s to 40 s (both of those: 8 k-points, spin-polarised) on 16 vCPUs (AMD EPYC), summing to 2.0 min.", "r²SCAN single point, 2 runs (5 atoms): 5 s (96 k-points) and 8 s (324 k-points) on 4 vCPUs (AMD EPYC).", "Together these used 71 vCPU-minutes.", "Its runs, timed or not, include those on the perfect crystal."]}}